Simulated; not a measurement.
{"step": "CH2C(O)CHC(CH)O* → CH2C(O)CHC(C)O* + H*", "face": "Ru(0001)", "about": "Part of a network of reactions for the thermal atomic layer deposition of Ru on itself. The slab was cut from the crystal at rev-vdW-DF2's lattice (a = 2.711, c = 4.276 Å), and is 6.4 Å thick, with its lowest 50% of atoms held. In rev-vdW-DF2's tests of this slab with Cl, CO and an adatom, a finer k-mesh than the energies' moved an energy of adsorption by up to 0.01 eV (0.5%), a wider cell (where the site was the same) by 0.01 eV (0.6%), and more held layers by 0.07 eV (3.3%), where the percentages are of those energies' mean size.", "method": "Plane-wave PAW DFT in our DFT code. rev-vdW-DF2 made the structures and vibrations, from starts that learned potentials proposed, and r²SCAN+rVV10, optB88-vdW and RPBE are single points on those structures. optB88-vdW is close kin to rev-vdW-DF2, so their agreement shows little, and RPBE has no dispersion, so it binds large fragments too weakly. A star marks what is adsorbed. Each fragment is alone in its cell on a clean face, where a film that grows is crowded and rough. Energies are electronic, with no zero-point energy unless they say so. The slab is Ru64, with its lowest 32 atoms held, in a cell of 1.02 nm² by 22.5 Å, with a dipole correction. Its k-mesh is 2×2 shifted for structures and 3×3 shifted for energies, which are extrapolated from a Gaussian smearing of 0.2 eV. Each energy had a search for lower electronic states. rev-vdW-DF2's also tested for a magnet, and the other methods have spin only where it found one. Wavenumbers are with the slab held still, so by the reduced mass the stretch of a bond to one of its atoms is too low, by up to about half where that atom is much the lighter. Reactants and products are each at their lowest found, and apart, from runs that aren't among those timed here. Atoms count as bonded within 1.22 times the sum of their covalent radii plus 0.1 Å, and hollows of different stacking aren't told apart.", "search": "The learned potential PET-MAD began 18 scans and 40 guesses with the bonds half made, and refined the lowest, which it also tried at 24 other places. Another learned potential climbed from 32 copies of the lowest tops. DFT tried 2 of the lowest paths, and a lower one may exist. Moves between sites and conformers are taken to be faster than the step. One calculator jumped between all these structures, which is the likely cause of any warning on its trajectory's energy.", "known_errors": ["Against 15 barriers of small molecules on Ru, Rh, Ir and NiAl, derived from measurements (three are those of functionals that match molecular beams, one of them RPBE), the mean absolute error was 0.41 eV (46% of the mean size) in rev-vdW-DF2, 0.50 (55%) in r²SCAN+rVV10, 0.35 (39%) in optB88-vdW and 0.16 (18%) in RPBE. On average rev-vdW-DF2 put the 7 from the gas 0.56 eV (77%) too low, the 5 splittings on the surface 0.29 eV (31%) too low and the 3 recombinations 0.28 eV (22%) too high. In rev-vdW-DF2, 29 differences between them of over 0.2 eV (0.87 on average) were 58% off, and 86% had the right sign. So rev-vdW-DF2 missed our pass mark (0.2 eV and 25%, with differences under 50% off and 85% right in sign). RPBE met it. Trends between faces are barely tested. No measured case had a halogen, a precursor or a large ligand, or was on Mo or a silicide.", "A random 162 steps were searched again on PET-MAD alone, about three times as hard and from another seed. In rev-vdW-DF2 its top was over 0.1 eV lower (about 14% of a typical barrier) in 24, and that much higher in 11. Only 10 of the lower ones were converged saddles that lead to the products, and those were at most 0.5 eV lower.", "As a test of the program alone, VASP made r²SCAN+rVV10 single points on the same structures for 1099 steps of smaller fragments without spin. Its barriers differed from our DFT code's by a mean 0.004 eV (0.6% of their mean size), and by at most 0.03."], "outcome": "The top is a saddle that was converged on DFT's forces, with a negative curvature along its mode. DFT relaxations from its two sides gave the structures before and after it. Those could stop at 0.05 eV/Å, so either may be a shelf and no true minimum.", "top_above_the_reactants_eV": {"rev-vdW-DF2": 0.45, "r²SCAN+rVV10": 0.41, "optB88-vdW": 0.5, "RPBE": 0.45, "range": "0.09 eV, 20% of their mean size (0.09 eV without RPBE)"}, "reaction_energy_eV": {"rev-vdW-DF2": -0.2, "r²SCAN+rVV10": -0.29, "optB88-vdW": -0.16, "RPBE": -0.2, "range": "0.13 eV, 61% of their mean size (0.13 eV without RPBE)", "signs": "agree"}, "rates": {"about": "By transition-state theory, at kT/h over the highest in free energy of the top and the two sides, with no tunnelling, diffusion or count of equivalent paths. Where two fragments meet, a constant is per site, and is to be multiplied by both coverages. The adsorbate's atoms vibrate harmonically on a rigid slab, with imaginary modes and those under 50 cm⁻¹ raised to that, which understates the entropy of what is loosely bound.", "°C": [200, 300, 400], "forward": {"rev-vdW-DF2_zero_point_change_to_the_top_eV": -0.12, "rev-vdW-DF2_prefactor_over_the_top_at_300_°C_per_s": "1.0e+13", "log10_rate_constant_per_s": {"rev-vdW-DF2": [9.4, 10.1, 10.5], "r²SCAN+rVV10": [9.9, 10.5, 10.9], "optB88-vdW": [8.9, 9.7, 10.2], "RPBE": [9.4, 10.1, 10.5], "range": [1.0, 0.8, 0.7], "range_without_RPBE": [1.0, 0.8, 0.7]}}, "backward": {"rev-vdW-DF2_zero_point_change_to_the_top_eV": -0.03, "rev-vdW-DF2_prefactor_over_the_top_at_300_°C_per_s": "1.2e+13", "log10_rate_constant_per_s": {"rev-vdW-DF2": [6.3, 7.6, 8.4], "r²SCAN+rVV10": [5.8, 7.2, 8.1], "optB88-vdW": [6.3, 7.6, 8.4], "RPBE": [6.3, 7.6, 8.4], "range": [0.5, 0.4, 0.3], "range_without_RPBE": [0.5, 0.4, 0.3]}}}, "in_rev-vdW-DF2": {"apart": {"CH2C(O)CHC(CH)O*": "C to 2 Ru; C to 1 Ru (×4); O to 1 Ru (×2)", "CH2C(O)CHC(C)O*": "C to 3 Ru; C to 1 Ru (×3); O to 1 Ru (×2)", "H*": "H to 3 Ru"}, "along_the_path": {"before": {"eV_against_the_top_on_the_structures_mesh": -0.44, "parting_C1–H2_Å": 1.12, "bonded": "C to 3 Ru; C to 1 Ru (×3); O to 1 Ru (×2)"}, "top": {"eV_against_the_top_on_the_structures_mesh": 0.0, "parting_C1–H2_Å": 1.62, "bonded": "C to 3 Ru; H to 1 Ru; C to 1 Ru (×3); O to 1 Ru (×2)"}, "after": {"eV_against_the_top_on_the_structures_mesh": -0.64, "parting_C1–H2_Å": 3.25, "bonded": "C to 3 Ru; H to 3 Ru; C to 1 Ru (×3); O to 1 Ru (×2)"}}, "at_the_top": {"bonds_to_the_slab_Å": {"C1–Ru(s)": [1.97, 2.05, 2.12], "H2–Ru(s)": [1.68], "C3–Ru(s)": [2.19], "O4–Ru(s)": [2.13], "C5–Ru(s)": [2.22], "C8–Ru(s)": [2.21], "O11–Ru(s)": [2.08]}, "own_bonds_Å": {"C1–C3": 1.47, "C3–O4": 1.32, "C3–C5": 1.44, "C5–C7": 1.46, "C7–C8": 1.43, "C7–O11": 1.32}, "bader_charge_e": -1.4, "bader_charges_e": {"C1": -0.46, "C3": 0.65, "O4": -1.04, "C5": -0.11, "C7": 0.62, "C8": -0.16, "O11": -1.05}, "work_function_eV": {"clean": 5.3, "with_it": 5.09}, "d_band_centre_of_the_bonded_atoms_when_clean_eV": -1.46, "largest_move_of_a_slab_atom_Å": 0.16, "wavenumbers_cm-1": "849i 107 153 208 272 313 323 343 357 380 418 454 495 612 633 645 675 719 806 856 908 958 994 1091 1222 1270 1291 1374 1403 1760 2997 3044 3098", "structure_Å": "C1 0.00 0.00 1.28; H2 -1.21 -0.94 1.81; C3 1.27 -0.10 2.02; O4 2.09 0.93 2.09; C5 1.67 -1.47 2.21; H6 0.91 -2.20 2.53; C7 3.04 -1.98 2.17; C8 4.22 -1.17 2.23; H9 4.10 -0.17 2.66; H10 5.12 -1.71 2.53; O11 3.13 -3.30 2.05; Ru(s) -1.38 -0.99 0.13; Ru(s) -0.05 1.51 0.01; Ru(s) 1.38 -1.05 0.05; Ru(s) 2.67 1.36 0.09; Ru(s) 4.11 -0.99 0.03; Ru(s) 2.72 -3.38 0.01"}}, "run_times": ["a search for a fragment's poses with the learned potential PET-MAD (75 atoms): 228 s on 16 vCPUs (AMD EPYC).", "a search for a step's saddles with the learned potential PET-MAD (75 atoms): 477 s on 16 vCPUs (AMD EPYC).", "rev-vdW-DF2 search for a saddle and its ends in our DFT code, with the learned potential PET-MAD choosing the steps (75 atoms): 432 s on 16 vCPUs (AMD EPYC).", "rev-vdW-DF2 relaxation of a slab in our DFT code (64 atoms): 29 s on 16 vCPUs (AMD EPYC).", "rev-vdW-DF2 single point on a slab in our DFT code, with a search for lower electronic states, 3 runs (64 to 75 atoms): 16 to 310 s each on 16 vCPUs (AMD EPYC).", "r²SCAN+rVV10 single point on a slab in our DFT code, with a search for lower electronic states, 2 runs (64 to 75 atoms): 126 to 130 s each on 16 vCPUs (AMD EPYC).", "optB88-vdW single point on a slab in our DFT code, with a search for lower electronic states, 2 runs (64 to 75 atoms): 32 to 39 s each on 16 vCPUs (AMD EPYC).", "RPBE single point on a slab in our DFT code, with a search for lower electronic states, 2 runs (64 to 75 atoms): 24 to 29 s each on 16 vCPUs (AMD EPYC).", "searches for saddles and their ends with a learned potential, and not DFT (75 atoms): 13 s on one shared H100.", "rev-vdW-DF2 force constants of an adsorbate by finite differences in our DFT code, 2 runs (75 atoms): 414 to 484 s each on 16 vCPUs (AMD EPYC)."]}